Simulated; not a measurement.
{"fragment": "CH2CHCH", "formula": "C3H4", "face": "TaSi₂(10-12)", "about": "Part of a network of reactions for the thermal atomic layer deposition of TaSi2 on itself. The slab was cut from the crystal at rev-vdW-DF2's lattice (a = 4.800, c = 6.586 Å), and is 7.6 Å thick, with its lowest 52% of atoms held and Si outermost. In rev-vdW-DF2 it had the lowest surface energy of 24 endings of 6 low-index faces that aren't polar, each in its smallest cell, at chemical potentials midway between those of the film's equilibria with its two neighbouring solids. In rev-vdW-DF2's tests of this slab with Cl, CO and an adatom, a finer k-mesh than the energies' moved an energy of adsorption by up to 0.009 eV (0.6%), a wider cell (where the site was the same) by 0.01 eV (0.7%), and more held layers by 0.06 eV (3.8%), where the percentages are of those energies' mean size.", "method": "Plane-wave PAW DFT. rev-vdW-DF2 made the structures and vibrations, from starts that learned potentials proposed, and r²SCAN+rVV10, optB88-vdW and RPBE are single points on those structures. optB88-vdW is close kin to rev-vdW-DF2, so their agreement shows little, and RPBE has no dispersion, so it binds large fragments too weakly. A star marks what is adsorbed. Each fragment is alone in its cell on a clean face, where a film that grows is crowded and rough. Energies are electronic, with no zero-point energy unless they say so. The slab is Ta27Si60, with its lowest 45 atoms held, in a cell of 1.53 nm² by 22.5 Å, with a dipole correction. Its k-mesh is 2×2 shifted for structures and 3×3 shifted for energies, which are extrapolated from a Gaussian smearing of 0.2 eV. Each energy had a search for lower electronic states. rev-vdW-DF2's also tested for a magnet, and the other methods have spin only where it found one. Free molecules and solids were relaxed in rev-vdW-DF2 too, in cells and meshes of their own, and each method has one cutoff for them and the slab. Atoms count as bonded within 1.22 times the sum of their covalent radii plus 0.1 Å, and hollows of different stacking aren't told apart. Wavenumbers are with the slab held still, so by the reduced mass the stretch of a bond to one of its atoms is too low, by up to about half where that atom is much the lighter.", "search": "The learned potential PET-MAD relaxed 112 starts, which were made by docking it at random sites. It then tried 64 changes to the lowest. Another learned potential relaxed 144 more starts. DFT relaxed 5 of the proposed structures.", "known_errors": ["Against 9 binding energies of H, O and small molecules on Ru, Rh and Ir, derived from measurements, the mean absolute error was 0.33 eV (29% of the mean size) in rev-vdW-DF2, 0.49 (43%) in r²SCAN+rVV10, 0.33 (29%) in optB88-vdW and 0.29 (25%) in RPBE. In rev-vdW-DF2, all of them were too strong. RPBE's error is mostly that of NH₃ and two alkanes, which it binds too weakly or not at all. In rev-vdW-DF2, 7 differences between them of over 0.2 eV (0.61 on average) were 25% off, and 100% had the right sign. So rev-vdW-DF2 missed our pass mark (0.2 eV and 25%, with differences under 50% off and 85% right in sign). Trends between faces are barely tested. No measured case had a halogen, a precursor or a large ligand, or was on Mo or a compound.", "A random 75 early fragments were searched again, about three times as hard and from another seed. In rev-vdW-DF2 that found a state over 0.1 eV lower (3% of a mean formation energy) in 6 of them, by at most 0.8 eV. The larger ones among them had had about 50 to 65 starts on PET-MAD, where later ones have 112."], "first_starts_that_became_something_else_on_PET-MAD": {"cyclo[CH2CHCH]*": 1}, "formation_energy_eV": {"reaction": "3 CH4(g) → CH2CHCH* + 4 H2(g)", "rev-vdW-DF2": 2.38, "r²SCAN+rVV10": 2.52, "optB88-vdW": 2.44, "RPBE": 3.43, "range": "1.05 eV, 39% of their mean size (0.14 eV without RPBE)", "signs": "agree"}, "in_rev-vdW-DF2": {"bonded": "C to 1 Si and 1 Ta (×2); C to 1 Ta", "bonds_to_the_slab_Å": {"C1–Si(s)": [1.84], "C1–Ta(s)": [2.46], "C3–Ta(s)": [2.35], "C5–Si(s)": [2.08], "C5–Ta(s)": [2.56]}, "own_bonds_Å": {"C1–H2": 1.1, "C1–C3": 1.4, "C3–H4": 1.09, "C3–C5": 1.48, "C5–H6": 1.11, "C5–H7": 1.1}, "bader_charge_e": -1.36, "bader_charges_e": {"C1": -0.89, "H2": 0.05, "C3": -0.15, "H4": 0.06, "C5": -0.56, "H6": 0.06, "H7": 0.06}, "work_function_eV": {"clean": 4.94, "with_it": 4.47}, "d_band_centre_of_the_bonded_atoms_when_clean_eV": 0.62, "largest_move_of_a_slab_atom_Å": 0.35, "wavenumbers_cm-1": "138 174 268 336 434 491 589 734 753 857 956 1015 1087 1174 1273 1373 1390 2881 3011 3025 3055", "poses_and_their_eV_above_it_on_the_structures_mesh": [["C to 1 Si and 1 Ta (×2); C to 1 Ta", 0.0], ["C to 1 Si and 1 Ta; C to 1 Ta; C to 1 Si", 0.08], ["C to 1 Si and 1 Ta; C to 1 Si", 0.23], ["C to 1 Si and 2 Ta; H to 1 Ta; C to 1 Ta; C to 1 Si and 1 Ta", 0.3]], "structure_Å": "C1 0.00 0.00 1.18; H2 0.95 0.47 1.44; C3 -1.14 0.67 1.63; H4 -1.02 1.56 2.26; C5 -2.53 0.17 1.47; H6 -2.59 -0.88 1.82; H7 -3.25 0.81 1.99; Ta(s) -1.34 0.83 -0.70; Si(s) 0.11 -1.33 -0.09; Si(s) -3.68 -0.45 -0.15"}, "run_times": ["a search for a fragment's poses with the learned potential PET-MAD (94 atoms): 626 s on 16 vCPUs (AMD EPYC).", "relaxations with a learned potential, and not DFT (94 atoms): 19 s on one shared H100.", "rev-vdW-DF2 relaxation of a slab, 6 runs (87 to 94 atoms): 36 to 348 s each on 16 vCPUs (AMD EPYC, Intel Xeon).", "rev-vdW-DF2 single point on a slab, with a search for lower electronic states, 4 runs (87 to 94 atoms): 24 to 343 s each on 16 vCPUs (AMD EPYC).", "r²SCAN+rVV10 single point on a slab, with a search for lower electronic states, 2 runs (87 to 94 atoms): 109 to 160 s each on 16 vCPUs (AMD EPYC).", "optB88-vdW single point on a slab, with a search for lower electronic states, 2 runs (87 to 94 atoms): 45 to 68 s each on 16 vCPUs (AMD EPYC).", "RPBE single point on a slab, with a search for lower electronic states, 2 runs (87 to 94 atoms): 39 to 88 s each on 16 vCPUs (AMD EPYC).", "rev-vdW-DF2 force constants of an adsorbate by finite differences in the DFT code, 2 runs (94 atoms): 311 to 542 s each on 16 vCPUs (AMD EPYC)."]}